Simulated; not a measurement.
{"series": "Capture at the (-1/-2) level of Ti_Si in β-Si₃N₄, alone and with a neighbouring defect", "what_changes": "the neighbour", "about": "These values are gathered from the members' own records, and the series may have further members that aren't given here. A pair of members is compared in the methods that have both. The methods disagree on it if two put it in opposite orders, each by more than any stated margin, and it's otherwise too close to tell if one is within that margin. Signs are counted likewise. A percentage is null where the mean size is within the margin. Agreement between methods doesn't show that they're right.", "quantities": [{"quantity": "the level above the valence band, in eV", "methods_and_checks": ["DFT, in supercells of 120 to 224 sites, with the screened hybrid HSE06, r²SCAN with 1/ε∞ of exact exchange (DD-r²SCAN), the middle-range hybrid HISS and plain r²SCAN. Each has its own band edges and its own curves, along the line between the two charges' minima. A small v is a vacancy. HSE06's levels passed their lab check, missing 55 measured ones, mostly in Si, Ge and GaN, by 0.13 eV on average (10% of the gap), while HISS's and r²SCAN's failed it. HSE06's differences within a host missed by 0.14 eV, nearly their own mean size, its only three in oxides were about 0.4 eV too shallow, and no gate oxide or silicon nitride was checked."], "members": [{"member": "Ti_Si", "DD-r²SCAN": 5.9, "HISS": 5.88, "r²SCAN": 4.73}, {"member": "Ti_Si–v_Si", "note": "Its own record has further notes.", "DD-r²SCAN": 2.21, "HISS": 2.14, "r²SCAN": 1.04}, {"member": "Ti_Si–H_i", "DD-r²SCAN": 4.98, "HISS": 4.78, "r²SCAN": 4.15}, {"member": "B_Si–Ti_Si", "note": "Its own record has further notes.", "DD-r²SCAN": 4.48, "HISS": 4.25, "r²SCAN": 3.66}, {"member": "C_N–Ti_Si", "note": "It lies on site 2 of N's 2 kinds (3 Si at a mean 1.74 Å in the crystal). Its own record has further notes.", "DD-r²SCAN": 5.3, "HISS": 5.14, "r²SCAN": 4.3}, {"member": "Mg_Si–Ti_Si", "DD-r²SCAN": 1.91, "HISS": 1.8, "r²SCAN": 0.82}, {"member": "Al_Si–Ti_Si", "note": "Its own record has further notes.", "DD-r²SCAN": 4.72, "HISS": 4.5, "r²SCAN": 3.86}, {"member": "Si_N–Ti_Si", "note": "It lies on site 2 of N's 2 kinds (3 Si at a mean 1.74 Å in the crystal). -1 is never the stable charge if another defect of the same atoms counts at 0. Its own record has further notes.", "DD-r²SCAN": 4.52, "HISS": 4.41, "r²SCAN": 3.52}, {"member": "Ge_Si–Ti_Si", "note": "-2 is never the stable charge. Its own record has further notes.", "DD-r²SCAN": 5.85, "HISS": 5.85, "r²SCAN": 4.66}]}, {"quantity": "the mean of the two charges' relaxation energies, in eV", "methods_and_checks": ["DFT, in supercells of 120 to 224 sites, with the screened hybrid HSE06, r²SCAN with 1/ε∞ of exact exchange (DD-r²SCAN), the middle-range hybrid HISS and plain r²SCAN. Each has its own band edges and its own curves, along the line between the two charges' minima. A small v is a vacancy. These missed their lab check: 20 in HSE06, mostly in GaN, were too large by 0.17 eV on average (53% of their mean), as an offset and not a factor, though changes within a host were good to 28%."], "members": [{"member": "Ti_Si", "DD-r²SCAN": 0.8, "HISS": 0.83, "r²SCAN": 0.69}, {"member": "Ti_Si–v_Si", "note": "Its own record has further notes.", "DD-r²SCAN": 0.92, "HISS": 0.97, "r²SCAN": 0.53}, {"member": "Ti_Si–H_i", "DD-r²SCAN": 0.81, "HISS": 0.84}, {"member": "B_Si–Ti_Si", "note": "Its own record has further notes.", "DD-r²SCAN": 0.81, "HISS": 0.84, "r²SCAN": 0.71}, {"member": "C_N–Ti_Si", "note": "It lies on site 2 of N's 2 kinds (3 Si at a mean 1.74 Å in the crystal). Its own record has further notes.", "DD-r²SCAN": 0.74, "HISS": 0.77, "r²SCAN": 0.7}, {"member": "Mg_Si–Ti_Si", "note": "HSE06's and r²SCAN's rest on an extended curve.", "DD-r²SCAN": 0.95, "r²SCAN": 0.65}, {"member": "Al_Si–Ti_Si", "note": "Its own record has further notes.", "DD-r²SCAN": 0.8, "HISS": 0.84, "r²SCAN": 0.71}, {"member": "Si_N–Ti_Si", "note": "It lies on site 2 of N's 2 kinds (3 Si at a mean 1.74 Å in the crystal). -1 is never the stable charge if another defect of the same atoms counts at 0. Its own record has further notes.", "HISS": 0.75, "r²SCAN": 0.64}, {"member": "Ge_Si–Ti_Si", "note": "-2 is never the stable charge. Its own record has further notes.", "DD-r²SCAN": 0.78, "HISS": 0.81, "r²SCAN": 0.66}]}, {"quantity": "the classical barrier to capturing an electron, in eV, where the level is in the gap and the curves give one under 2.5", "methods_and_checks": ["DFT, in supercells of 120 to 224 sites, with the screened hybrid HSE06, r²SCAN with 1/ε∞ of exact exchange (DD-r²SCAN), the middle-range hybrid HISS and plain r²SCAN. Each has its own band edges and its own curves, along the line between the two charges' minima. A small v is a vacancy. These missed their lab check: half of 16 in HSE06 were 0.12 to 2.3 eV where the measured activation energy is under 0.09, so a high one doesn't show that the real capture is slow."], "members": [{"member": "Ti_Si", "DD-r²SCAN": 0.02, "HISS": 0.0, "r²SCAN": 0.07}, {"member": "Ti_Si–v_Si", "note": "Its own record has further notes. HSE06's is over 2.5."}, {"member": "Ti_Si–H_i", "note": "DD-r²SCAN's and HISS's rest on an extended curve.", "r²SCAN": 0.01}, {"member": "B_Si–Ti_Si", "note": "Its own record has further notes."}, {"member": "C_N–Ti_Si", "note": "It lies on site 2 of N's 2 kinds (3 Si at a mean 1.74 Å in the crystal). Its own record has further notes.", "r²SCAN": 0.0}, {"member": "Mg_Si–Ti_Si", "note": "HSE06's is over 2.5."}, {"member": "Al_Si–Ti_Si", "note": "Its own record has further notes.", "r²SCAN": 0.08}, {"member": "Si_N–Ti_Si", "note": "It lies on site 2 of N's 2 kinds (3 Si at a mean 1.74 Å in the crystal). -1 is never the stable charge if another defect of the same atoms counts at 0. Its own record has further notes."}, {"member": "Ge_Si–Ti_Si", "note": "-2 is never the stable charge. Its own record has further notes.", "DD-r²SCAN": 0.04, "HISS": 0.0, "r²SCAN": 0.04}]}, {"quantity": "the classical barrier to capturing a hole, in eV, where the level is in the gap and the curves give one under 2.5", "methods_and_checks": ["DFT, in supercells of 120 to 224 sites, with the screened hybrid HSE06, r²SCAN with 1/ε∞ of exact exchange (DD-r²SCAN), the middle-range hybrid HISS and plain r²SCAN. Each has its own band edges and its own curves, along the line between the two charges' minima. A small v is a vacancy. These missed their lab check: half of 16 in HSE06 were 0.12 to 2.3 eV where the measured activation energy is under 0.09, so a high one doesn't show that the real capture is slow."], "members": [{"member": "Ti_Si", "note": "HSE06's is over 2.5."}, {"member": "Ti_Si–v_Si", "note": "Its own record has further notes. HSE06's is not found, as the level stops moving. DD-r²SCAN's, HISS's and r²SCAN's rest on an extended curve. In HSE06 the carrier moves to other atoms on the way to the valence band, and the curves follow it."}, {"member": "Ti_Si–H_i", "note": "HSE06's is over 2.5."}, {"member": "B_Si–Ti_Si", "note": "Its own record has further notes. HSE06's is over 2.5."}, {"member": "C_N–Ti_Si", "note": "It lies on site 2 of N's 2 kinds (3 Si at a mean 1.74 Å in the crystal). Its own record has further notes. HSE06's is over 2.5."}, {"member": "Mg_Si–Ti_Si", "note": "HSE06's, DD-r²SCAN's, HISS's and r²SCAN's rest on an extended curve.", "r²SCAN": 0.04}, {"member": "Al_Si–Ti_Si", "note": "Its own record has further notes. HSE06's is over 2.5."}, {"member": "Si_N–Ti_Si", "note": "It lies on site 2 of N's 2 kinds (3 Si at a mean 1.74 Å in the crystal). -1 is never the stable charge if another defect of the same atoms counts at 0. Its own record has further notes. HSE06's is over 2.5."}, {"member": "Ge_Si–Ti_Si", "note": "-2 is never the stable charge. Its own record has further notes. HSE06's is over 2.5."}]}]}